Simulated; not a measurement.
{"material": "Fm-3m La(111) on P6/mmm YCu₅(0001)", "family": "joints between two conductors", "design": {"substrate": "YCu5", "film": "La Fm-3m", "fit": 1}, "method": "One abrupt interface between two stoichiometric slabs in vacuum, at 0 K, with the film strained to the substrate. Indices are on the axes of each space group's standard setting. Each crystal was relaxed beforehand in r²SCAN+rVV10 in VASP. The learned potential PET-MAD ranked its faces and endings, and with D3 chose the arrangement, and but for magnetic metals and some other magnets set the film's thinning and inner displacements and each slab's far face, which DFT holds as they are. r²SCAN+rVV10 in our DFT code (PAW, 480 eV, dipole correction) relaxed up to 6 Å on each side of the interface, and the same atoms of each slab alone, for up to three pairs of endings. The values are those of the pair with the highest work of separation less the cost of its two cuts, which is the potential's less what the bare slabs gain in DFT.", "check_against_measurements": {"summary": "The works were compared with published values for 30 pairs. The 6 pairs of solid elements, whose values rest on estimated surface energies, were 0.27 J/m² off (root mean square), but the 24 of a metal on a carbide, nitride or boride, mostly measured as liquid drops and then raised by 28% (the median by which the solid metals' calculated surface energies exceed their liquids' measured surface tensions), were 1.3 J/m² too high on average, and their differences hardly beat predicting none (1.15 against 1.26 J/m²). The work functions of 41 faces, nearly all of elements, were 0.31 eV off, and 0.11 eV too low on average. Works between other compounds, and the distance, are unchecked. About a fifth of the library was added after this comparison: most of its magnets, ordered alloys and semimetals, every crystal of over 24 atoms, and those with Pr, Nd or a noble gas.", "properties": {"work of separation": {"bar": "missed, with an error in a change of 1.18 J/m², against a bar of 0.45 and 1.44 for predicting no change", "least_change_taken_as_resolved": "1.45 J/m²"}, "contact potential": {"bar": "missed, with an error in a change of 0.41 eV, against a bar of 0.30 and 0.82 for predicting no change", "least_change_taken_as_resolved": "0.45 eV"}}}, "warnings": ["Nothing tests how far the two crystals would react in time, or whether this interface could be grown. Other faces, endings or oxygen contents can give very different values."], "caution": "Some of these results are doubtful; see the notes after them.", "substrate": {"formula": "YCu5", "space_group": "P6/mmm", "lattice_lengths_A": [4.995, 4.995, 4.01], "face": "(0001)", "cells_in_the_ending": 1, "outer_planes_before_relaxing": "Cu₃, YCu₂ at 2.0 Å", "on_the_relaxed_bare_face": "each element's outermost atom lies at a depth of 0.0 Å for Cu and 1.8 Å for Y", "bare_work_function_eV": 4.62}, "film": {"formula": "La", "space_group": "Fm-3m", "lattice_lengths_A": [5.255, 5.255, 5.255], "face": "(111)", "cells_in_the_ending": 1, "outer_planes_before_relaxing": "La, La at 3.0 Å", "note": "The lattice lengths are the unstrained crystal's, and the bare levels the strained film's.", "bare_work_function_eV": 3.39}, "fit": "7 cells of La(111) on 4 of YCu₅(0001), with [12-3] along [11-20], in 86.4 Å² and 100 atoms; the film is strained by +1.6% and +1.6% in the plane and −1.4% along its normal", "values": {"work_of_separation_J_per_m2": 2.68, "shortest_distance_across_A": 2.75, "contact_potential_eV": -1.23}, "standard_errors": {}, "definitions": {"work_of_separation_J_per_m2": "The energy to part the interface into two relaxed slabs, with the film still strained.", "shortest_distance_across_A": "The shortest distance between an atom of the substrate and one of the film.", "contact_potential_eV": "The film's work function less the substrate's, on the bare faces that join."}, "search": ["the learned potential PET-MAD, with D3's dispersion, relaxed 32 placings of 2 pairs of endings, and has a work of separation of 2.62 J/m² for this one", "YCu₅ ends, before relaxing and in one cell of its face, in Cu₃, YCu₂ at 2.0 Å"], "other_endings": ["in the same DFT with YCu₅ ending in YCu₂, Cu₃ at 2.0 Å, which ranks 0.38 J/m² behind: contact potential −0.73 eV and work of separation 2.30 J/m², with a bare work function of 4.12 eV for YCu₅ and La–Cu nearest across (its joined cell's furthest atom, of La, moved 2.67 Å; less sure, for a rearranged joined cell, a rearranged bare slab and a slab that may have changed form)"], "bonding": "shortest distance across 2.75 Å (La–Cu, the film's atom first); contacts within 1.17 times their covalent radii and 0.7 Å of both atoms' shortest: La–Cu 25.5 per nm² at 2.75–3.44 Å", "structure": {"cell_A": [[9.99, 0.0, 0.0], [-4.995, 8.651, 0.0], [0.0, 0.0, 34.56]], "symbols": "Y Cu Cu Cu Cu Cu Y Cu Cu Cu Cu Cu Y Cu Cu Cu Cu Cu Y Cu Cu Cu Cu Cu Y Cu Cu Cu Cu Cu Y Cu Cu Cu Cu Cu Y Cu Cu Cu Cu Cu Y Cu Cu Cu Cu Cu Y Cu Cu Cu Cu Cu Y Cu Cu Cu Cu Cu Y Cu Cu Cu Cu Cu Y Cu Cu Cu Cu Cu La La La La La La La La La La La La La La La La La La La La La La La La La La La La", "substrate_atoms": 72, "positions_from_the_learned_potential_A": [[9.99, 0.0, 7.09], [0.0, 2.89, 6.86], [2.5, 1.44, 6.86], [3.75, 2.16, 8.87], [-0.0, 4.33, 8.87], [1.25, 2.16, 8.88], [-0.0, 0.0, 10.92], [-0.0, 2.88, 10.88], [2.5, 1.44, 10.87], [3.75, 2.16, 12.85], [-0.0, 4.33, 12.89], [1.24, 2.17, 12.84], [0.01, 0.0, 15.11], [0.07, 2.89, 14.85], [2.49, 1.53, 14.82], [3.82, 2.06, 16.83], [0.0, 4.29, 16.97], [1.23, 2.08, 16.9], [7.49, 4.33, 7.09], [-2.5, 7.21, 6.86], [-0.0, 5.77, 6.86], [1.25, 6.49, 8.87], [2.5, 0.0, 8.87], [-1.25, 6.49, 8.88], [-2.5, 4.33, 10.92], [-2.5, 7.21, 10.88], [0.0, 5.77, 10.87], [1.24, 6.48, 12.89], [-2.5, 8.65, 12.89], [-1.24, 6.48, 12.88], [-2.45, 4.3, 14.96], [-2.51, 7.13, 14.85], [-0.01, 5.78, 14.94], [1.29, 6.5, 16.96], [2.56, 0.01, 16.69], [-1.27, 6.53, 16.99], [4.99, 0.0, 7.09], [5.0, 2.89, 6.86], [7.49, 1.44, 6.86], [-1.25, 2.16, 8.87], [4.99, 4.33, 8.87], [6.24, 2.16, 8.88], [4.99, 0.0, 10.92], [4.99, 2.88, 10.88], [7.49, 1.44, 10.87], [-1.24, 2.16, 12.88], [4.99, 4.32, 12.85], [6.24, 2.16, 12.86], [-0.03, 8.62, 14.99], [4.97, 2.89, 14.83], [7.45, 1.38, 14.82], [8.69, 2.23, 16.72], [4.91, 4.32, 16.82], [6.29, 2.26, 16.79], [2.49, 4.33, 7.09], [2.5, 7.21, 6.86], [4.99, 5.77, 6.86], [-3.75, 6.49, 8.87], [7.49, 0.0, 8.87], [3.75, 6.49, 8.88], [2.5, 4.33, 10.92], [2.5, 7.21, 10.88], [5.0, 5.77, 10.87], [-3.74, 6.49, 12.85], [2.5, 8.64, 12.84], [3.74, 6.49, 12.88], [2.48, 4.38, 14.97], [2.46, 7.27, 14.85], [5.07, 5.75, 14.82], [6.18, 6.55, 16.91], [7.58, 0.01, 16.91], [3.71, 6.41, 16.72], [4.31, 2.08, 27.7], [2.17, 2.5, 24.96], [0.91, 0.91, 21.95], [2.79, 3.69, 18.88], [1.46, 4.55, 27.7], [-0.68, 4.97, 24.96], [7.98, 3.35, 22.02], [0.04, 5.75, 19.54], [0.75, 0.85, 27.7], [8.59, 1.26, 24.96], [2.28, 8.27, 21.93], [-0.7, 1.98, 19.37], [-1.39, 7.02, 27.7], [-3.54, 7.44, 24.96], [5.15, 5.83, 21.93], [-2.82, 8.35, 19.36], [7.88, 3.32, 27.7], [5.74, 3.73, 24.96], [4.45, 2.14, 21.94], [6.88, 4.46, 18.87], [2.17, 8.26, 27.7], [5.03, 0.03, 24.96], [-1.3, 7.16, 22.05], [5.53, 0.57, 18.92], [5.03, 5.79, 27.7], [2.89, 6.21, 24.96], [1.66, 4.61, 22.05], [3.76, 7.04, 19.4]], "relaxed_positions_A": [[9.99, 0.0, 7.09], [0.0, 2.89, 6.86], [2.5, 1.44, 6.86], [3.75, 2.16, 8.87], [-0.0, 4.33, 8.87], [1.25, 2.16, 8.88], [-0.0, 0.0, 10.92], [0.0, 2.88, 10.88], [2.5, 1.44, 10.87], [3.75, 2.16, 12.86], [0.0, 4.33, 12.9], [1.25, 2.17, 12.87], [0.01, 0.01, 15.02], [0.05, 2.89, 14.88], [2.5, 1.51, 14.84], [3.82, 2.06, 16.87], [-0.03, 4.3, 17.0], [1.25, 2.12, 16.93], [7.49, 4.33, 7.09], [-2.5, 7.21, 6.86], [-0.0, 5.77, 6.86], [1.25, 6.49, 8.87], [2.5, 0.0, 8.87], [-1.25, 6.49, 8.88], [-2.5, 4.33, 10.92], [-2.5, 7.21, 10.88], [0.0, 5.77, 10.87], [1.25, 6.48, 12.89], [-2.49, 8.65, 12.9], [-1.24, 6.48, 12.89], [-2.45, 4.32, 14.98], [-2.52, 7.15, 14.88], [-0.0, 5.77, 14.93], [1.28, 6.5, 16.95], [2.54, 0.02, 16.74], [-1.25, 6.54, 16.99], [4.99, 0.0, 7.09], [5.0, 2.89, 6.86], [7.49, 1.44, 6.86], [-1.25, 2.16, 8.87], [4.99, 4.33, 8.87], [6.24, 2.16, 8.88], [4.99, 0.0, 10.92], [4.99, 2.88, 10.88], [7.49, 1.44, 10.87], [-1.25, 2.17, 12.89], [4.99, 4.33, 12.87], [6.24, 2.16, 12.87], [-0.01, 8.62, 15.02], [4.98, 2.89, 14.84], [7.47, 1.4, 14.84], [8.69, 2.21, 16.79], [4.93, 4.32, 16.84], [6.29, 2.27, 16.81], [2.49, 4.33, 7.09], [2.5, 7.21, 6.86], [4.99, 5.77, 6.86], [-3.75, 6.49, 8.87], [7.49, 0.0, 8.87], [3.75, 6.49, 8.88], [2.5, 4.33, 10.92], [2.5, 7.21, 10.88], [5.0, 5.77, 10.87], [-3.74, 6.49, 12.86], [2.5, 8.65, 12.86], [3.75, 6.49, 12.89], [2.47, 4.36, 15.0], [2.48, 7.25, 14.86], [5.06, 5.76, 14.85], [6.19, 6.57, 16.95], [7.59, -0.0, 16.91], [3.7, 6.39, 16.75], [1.7, 1.67, 28.02], [-0.44, 2.09, 25.28], [0.09, 0.07, 22.31], [2.89, 3.65, 19.03], [-1.15, 4.14, 28.02], [-3.3, 4.56, 25.28], [7.2, 2.57, 22.25], [0.15, 5.81, 19.57], [-1.87, 0.43, 28.02], [5.98, 0.85, 25.28], [1.56, 7.53, 22.29], [-0.55, 2.09, 19.47], [-4.01, 6.61, 28.02], [-6.15, 7.03, 25.28], [4.46, 5.01, 22.26], [-2.68, 8.36, 19.47], [5.27, 2.9, 28.02], [3.13, 3.32, 25.28], [3.7, 1.37, 22.23], [6.87, 4.52, 18.98], [-0.44, 7.85, 28.02], [2.41, -0.39, 25.28], [-2.08, 6.24, 22.27], [5.72, 0.69, 19.09], [2.41, 5.37, 28.02], [0.27, 5.79, 25.28], [0.88, 3.74, 22.29], [3.84, 7.07, 19.41]], "largest_force_eV_per_A": 0.056}, "notes_on_the_results": {"warnings": ["The joined cell has rearranged, moving an atom of La in La by 2.3 Å, and another search could end elsewhere.", "Alone, the slab of La has rearranged, moving an atom of La by 2.2 Å, much as in the joined cell. Its bare levels are that slab's, and the work is measured against it."]}, "run_times": ["structure search with the learned potential PET-MAD and D3 (100 atoms): 249 s on 16 vCPUs (AMD EPYC).", "r²SCAN+rVV10 relaxation of a slab in our DFT code, 3 runs (100 atoms): 2,092 to 4,135 s each on 16 vCPUs (Intel Xeon).", "r²SCAN+rVV10 single point of a slab in our DFT code, 3 runs (28 to 100 atoms): 119 to 3,109 s each on 16 vCPUs (Intel Xeon).", "r²SCAN+rVV10 relaxation of a slab in our DFT code, 2 runs (72 atoms): 49 to 99 s each on 16 vCPUs (AMD EPYC).", "r²SCAN+rVV10 single point of a slab in our DFT code, 2 runs (72 atoms): 71 to 134 s each on 16 vCPUs (AMD EPYC, Intel Xeon).", "r²SCAN+rVV10 relaxation of a slab in our DFT code, 3 runs (28 to 100 atoms): 145 to 3,613 s each on 16 vCPUs (Intel Xeon)."]}